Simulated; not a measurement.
{"formula": "Ba2FeGe2O7", "space_group": "P-42_1m", "property": "piezoelectric response", "method": {"name": "r²SCAN+U (U = 2.5 eV on Fe), from the Berry phases and stresses of strained cells, the Born charges and the vibrations at Γ, at 0 K, with those charges from Berry phases, and with the electronic permittivity in HSE06, in its magnetic order", "program": "dft", "known_error": "In our tests of r²SCAN on three crystals like wurtzite, d₃₃ was 2 to 20% from the measured one, and a soft crystal's coefficients, or those whose electrons' and atoms' parts largely cancel, can be much further off; none of those tests was on a magnet."}, "notes": ["Perturbation theory here doesn't take r²SCAN with spin, so the electronic permittivity, on which k² and g rest in part, is HSE06's. In our tests HSE06's electronic permittivity was 5% below the measured one in MnO, and 7 to 25% below PBEsol+U's in four oxides.", "The coefficients are the independent ones of one domain, in Voigt's notation, with x along a and y in the plane of a and b. e is for a held strain, and d for a free crystal.", "The remaining notes are on the crystal's structure and ground state.", "In our tests on oxides, the gap in r²SCAN with a U missed measured ones by 0.5 eV on average, and was about as often too wide as too narrow.", "r²SCAN+U can choose the wrong magnetic order, or give one to a crystal that really has none."], "caution": "The crystal's structure or ground state is in some doubt; see the notes after the results.", "values": {"largest_longitudinal_e_C_per_m2": 0.07, "largest_longitudinal_d_pC_per_N": 1.3, "largest_shear_d_pC_per_N": 4.2, "size_of_hydrostatic_d_pC_per_N": 0.0, "largest_longitudinal_g_mV_m_per_N": 15.4, "largest_thickness_coupling_k2_percent": 0.0, "largest_shear_thickness_coupling_k2_percent": 0.6, "largest_clamped_film_e31f_C_per_m2": 0.15, "largest_harvesting_figure_GPa": 0.3, "e_C_per_m2": {"e14": 0.13, "e36": -0.07}, "d_pC_per_N": {"d14": 4.2, "d36": -1.8}, "elastic_constants_GPa": {"C11": 128, "C12": 69.3, "C13": 55.6, "C33": 113, "C44": 30.9, "C66": 39.0}}, "structure": {"cell": {"a": 8.516, "c": 5.493}, "sites": [["Ba", "4e", 0.1662, 0.6662, 0.4921], ["Fe", "2a", 0, 0, 0], ["Ge", "4e", 0.3615, 0.8615, 0.0351], ["O", "2c", 0, 0.5, 0.8419], ["O", "4e", 0.3642, 0.8642, 0.7209], ["O", "8f", 0.0793, 0.1879, 0.8187]], "relaxed_in": "r²SCAN+U (U = 2.5 eV on Fe)", "starting_structure": "a calculated one from the Materials Project"}, "ground_state": {"method": "r²SCAN+U", "program": "dft", "energy_above_hull_meV_per_atom": 0, "magnetic_order": "antiferromagnetic"}, "notes_on_the_results": {"notes": ["The longitudinal e is largest in size along (x, y, z) = (0.58, 0.58, 0.58), at +0.07 C/m². Of that, +0.08 comes from the electrons with the atoms held, and −0.01 from the atoms' shifts.", "A plate's most nearly longitudinal thickness vibration has a coupling k² of under 0.1%, however the plate is cut. A shear thickness vibration's k² is up to 0.6%, with the normal along the lattice's [110]. Its motion is along (x, y, z) = (0.00, 0.00, 1.00), with an e of 0.13 C/m² in size and a stiffness at zero field of 30.9 GPa. The static permittivity along that normal is 9.8.", "In a film that its substrate holds in the plane, the transverse coefficient e₃₁,f, which is the charge on its faces for a stretch in the plane, is up to 0.15 C/m² in size, with the film's normal along (x, y, z) = (0.53, 0.53, 0.66). With that normal, e₃₁,f is −0.15 C/m² for a stretch along (x, y, z) = (−0.46, −0.46, 0.75), against +0.01 for one across that. Of the −0.15, −0.07 comes from the electrons with the atoms held, and −0.08 from the atoms' shifts, to which the vibration at 87 cm⁻¹ (63% Ba, 18% Ge and 12% O, by kinetic energy) gives −0.14. The harvesting figure e₃₁,f²/ε is up to 0.3 GPa, with the normal along (x, y, z) = (0.52, 0.52, 0.67), where the film's relative permittivity is 9.2.", "In size, the largest longitudinal d is 1.3 pC/N, along (x, y, z) = (0.58, 0.58, 0.58). The largest voltage coefficient g of a plate with electrodes on its faces, which is d over the free crystal's permittivity, both along its normal, is 15.4 mV m/N, along (x, y, z) = (0.57, 0.57, 0.60). The largest shear coefficient of any cut is 4.2 pC/N in size, with the field along a, and the shear in the plane normal to the field. The crystal isn't polar, so an equal pressure on all sides gives no polarisation.", "For comparison, the crystal was relaxed again and calculated wholly in PBEsol, with a U of 3.5 eV on Fe. Its volume there is 1.6% smaller. That gives a largest longitudinal e of 0.10 C/m² and d of 1.8 pC/N. That relaxation, and any run in PBEsol with phonons or Berry phases, count in this record's times, but not in its values.", "The remaining notes are on the crystal's structure and ground state.", "The lowest calculated mixture of competing phases rests on the fitted energy of Fe, with which that metal's compounds are usually off by 0.1 eV for each of its atoms, and seldom by over 0.3. Alloys and other metal-rich compounds of Fe are left out in r²SCAN+U, and one of them might lower the mixture."]}, "run_times": {"this_property": ["r²SCAN+U finite-difference Γ-point phonons with their ground state (24 atoms, 54 k-points, spin-polarised): 43 min on 16 vCPUs (AMD EPYC).", "r²SCAN+U single point with Berry-phase polarisation, 29 runs (24 atoms, 96 k-points, spin-polarised): 1.8 to 5.0 min each on 16 vCPUs (AMD EPYC), summing to 1.7 h.", "HSE06 single point (24 atoms, 12 k-points, spin-polarised): 3.4 min on 16 vCPUs (AMD EPYC).", "HSE06 DFPT permittivity and Born charges with their ground state (24 atoms, 12 k-points, spin-polarised): 26 min on 32 vCPUs (AMD EPYC).", "PBEsol+U single point, 4 runs (24 atoms, spin-polarised): from 13 s (16 k-points, light settings) to 24 s (24 k-points) on 4 vCPUs (AMD EPYC), summing to 70 s.", "PBEsol+U single point (24 atoms, 175 k-points, spin-polarised): 29 s on 16 vCPUs (AMD EPYC).", "PBEsol+U search for the lowest filling of the orbitals, 2 runs (24 atoms, 8 k-points, spin-polarised, light settings): 12 to 40 s each on 4 vCPUs (AMD EPYC).", "PBEsol+U relaxation (24 atoms, 24 k-points, spin-polarised, 6 steps): 21 s on 16 vCPUs (AMD EPYC).", "PBEsol+U single point with band energies, 2 runs (24 atoms, 175 k-points, spin-polarised): 29 s (bands at 27 k-points) and 33 s (bands at 10 k-points) on 16 vCPUs (AMD EPYC).", "PBEsol+U DFPT Γ-point phonons, permittivity and Born charges with their ground state (24 atoms, 54 k-points, 96-point k-mesh for the field's response in a reduced basis, spin-polarised): 50 min on 16 vCPUs (AMD EPYC).", "PBEsol+U single point with Berry-phase polarisation, 5 runs (24 atoms, 96 k-points, spin-polarised): 95 s to 4.0 min each on 16 vCPUs (AMD EPYC), summing to 14 min.", "Together these used 71 vCPU-hours."]}}